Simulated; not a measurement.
{"formula": "SrIr2Zn2", "space_group": "I4/mmm", "property": "Bader charges", "method": {"name": "r²SCAN, with Bader's analysis of the density", "program": "our DFT code", "known_error": "In our tests on over 100 crystals, our DFT code's and VASP's mean charges of an element differed by 0.01 e in the median, and by about 0.3 e at most, in perchlorates, where our DFT code's match a calculation with all the electrons."}, "notes": ["A Bader charge is not an oxidation state: in a salt it's usually smaller, and in an alloy it also counts how the atoms share the space.", "Our own script averages the atoms' charges, and gives any maximum of the density on a bond between two like atoms of a non-metal or metalloid to those atoms.", "Electrons between the atoms, as in an electride, count as an atom's unless the density has a maximum there.", "The values leave out spin–orbit coupling."], "structure": {"cell": {"a": 4.342, "c": 10.143}, "sites": [["Sr", "2a", 0, 0, 0], ["Ir", "4e", 0, 0, 0.3815], ["Zn", "4d", 0, 0.5, 0.25]], "relaxed_in": "r²SCAN", "starting_structure": "a calculated one from the Open Quantum Materials Database"}, "values": {"mean_charges_e": {"Sr": 1.42, "Ir": -1.0, "Zn": 0.29}, "mean_basin_volumes_Å3": {"Sr": 17.4, "Ir": 24.9, "Zn": 14.2}}, "ground_state": {"method": "r²SCAN", "program": "our DFT code", "energy_above_hull_meV_per_atom": 67, "magnetic_order": "none"}, "run_times": {"this_property": ["Our DFT code, r²SCAN single point with Bader charges (5 atoms, 972 k-points): 13 s on 4 vCPUs (AMD EPYC)."]}}